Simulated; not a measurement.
{"formula": "In3GaBr6", "space_group": "Cmc2_1", "property": "Bader charges", "method": {"name": "r²SCAN+rVV10, with Bader's analysis of the density", "program": "our DFT code", "known_error": "In our tests on over 100 crystals, our DFT code's and VASP's mean charges of an element differed by 0.01 e in the median, and by about 0.3 e at most, in perchlorates, where our DFT code's match a calculation with all the electrons."}, "notes": ["Sites are numbered by element in the order of the structure's list, and are given only where an element's atoms differ by 0.05 e or more.", "A Bader charge is not an oxidation state: in a salt it's usually smaller, and in an alloy it also counts how the atoms share the space.", "Our own script averages the atoms' charges, and gives any maximum of the density on a bond between two like atoms of a non-metal or metalloid to those atoms.", "The remaining notes are on the crystal's structure and ground state.", "The gap of a halide in r²SCAN+rVV10 is typically 25 to 35% too narrow, by our tests."], "caution": "The crystal's structure or ground state is in some doubt; see the notes after the results.", "structure": {"cell": {"a": 11.3, "b": 16.579, "c": 7.456}, "sites": [["In", "4a", 0, 0.0909, 0], ["In", "8b", 0.1678, 0.408, 0.07], ["Ga", "4a", 0, 0.2834, 0.5987], ["Br", "4a", 0, 0.2329, 0.3091], ["Br", "4a", 0, 0.4257, 0.5796], ["Br", "8b", 0.1703, 0.2436, 0.7543], ["Br", "8b", 0.1806, 0.0202, 0.2897]], "relaxed_in": "r²SCAN+rVV10", "starting_structure": "a calculated one from the Alexandria database"}, "values": {"mean_charges_e": {"In": 0.73, "Ga": 1.39, "Br": -0.6}, "charges_of_unlike_sites_e": {"Br1": -0.55, "Br2": -0.59, "Br3": -0.55, "Br4": -0.67}, "mean_basin_volumes_Å3": {"In": 32.1, "Ga": 12.7, "Br": 39.1}}, "ground_state": {"method": "r²SCAN+rVV10", "program": "our DFT code", "energy_above_hull_meV_per_atom": 47, "magnetic_order": "none"}, "notes_on_the_results": {"notes": ["The remaining notes are on the crystal's structure and ground state.", "The crystal's relaxation moved far from the starting structure.", "The crystal's strongest bonds, judged by their lengths, formed chains before its relaxation, and now form a three-dimensional network."]}, "run_times": {"this_property": ["Our DFT code, r²SCAN+rVV10 single point with Bader charges (20 atoms, 75 k-points): 46 s on 16 vCPUs (Intel Xeon)."]}}